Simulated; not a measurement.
{"series": "Protons in whole cells of amorphous In–Ga–Zn oxides with In:Ga = 5:1", "what_changes": "Zn's share of the cations, and the rate of cooling where the members' names differ in it", "about": "These values are gathered from the members' own records, and the series may have further members that aren't given here. A pair of members is compared in the methods that have both. The methods disagree on it if two put it in opposite orders, each by more than any stated margin, and it's otherwise too close to tell if one is within that margin. Signs are counted likewise. A percentage is null where the mean size is within the margin. Agreement between methods doesn't show that they're right.", "quantities": [{"quantity": "the mean over cells of the level (+1/−1) between a cell's lowest forms, with H⁻ alone at −1, from the conduction edge, in eV", "methods_and_checks": ["Plane-wave PAW DFT, in periodic amorphous cells of about 72 metal atoms that a learned potential quenched and r²SCAN relaxed. r²SCAN found the structures, and the hybrids are single points there. DD-PBE0 has 1/ε∞ of exact exchange, and HISS is a double range-separated hybrid. \"HSE06, relaxed\" is no single point, but has each structure converged again in HSE06. The hybrids ran only at each cell's weightiest sites and saddles, of which there are mostly 10 to 25. The film wasn't annealed about the proton. At −1, H may be H⁻ on metal, or a hydroxyl beside two electrons that metals trap, which in In–Ga–Zn oxides is usually the lower. The methods share their cells, so they can agree on a difference that is only the cells' scatter, and the margin is only about one standard error of a difference. A formation energy has the Fermi level at the same method's conduction edge, with the atoms at rest, counts O from ½O₂ and H from ½H₂, and has Kumagai and Oba's correction for a charge's images, as the mean over the cell's converged structures at that charge. The level is the Fermi level at which the lowest forms that were found at the two charges tie, wherever they lie in the cell. It's counted from that edge, so one in the gap is negative. We found no measured thermodynamic level or formation energy of this defect in an amorphous film, so those and their trends with composition are unchecked. r²SCAN and HSE06 make H a shallow donor in crystalline ZnO, In₂O₃ and β-Ga₂O₃, as H or muonium is observed to be, while DD-PBE0 and HISS put its (+1/−1) level 0.3 eV under β-Ga₂O₃'s conduction edge. In dense amorphous InGaZnO₄ each method makes the lowest H⁺ stabler than the lowest H⁻ up to the conduction edge, in all eight cells, and in HSE06 no neutral atom was stable at any of 58 sites, as measured carriers and muons imply. A hydroxyl beside two trapped electrons, which was searched after that check, is stabler than the cell's lowest H⁺ at the edge in one of them in DD-PBE0 and HISS, and in none in r²SCAN or HSE06. With no bar set, H⁻'s filled level there (at the 50 or so sites where it stood out from the valence band) was on average 27% shallower in HSE06 than a measured state that grows with H but may be OH's, and 3 to 6% deeper in HISS and DD-PBE0. Five of hydrogen's harmonic wavenumbers in crystalline ZnO and In₂O₃ were 5.3% from measured ones in r²SCAN (root mean square, with the stretches' anharmonicity taken out), which just misses our bar of 5%. HSE06's gap of amorphous InGaZnO₄ is 21% under measured ones, and DD-PBE0's and HISS's are 8 to 9% over."], "members": [{"member": "In:Ga:Zn = 5:1:3, cooled at 10 K/ps", "note": "6 cells have it, and the standard error is about 0.07.", "r²SCAN": 1.29, "HSE06": 1.18, "DD-PBE0": 0.86, "HISS": 0.83, "HSE06, relaxed": 1.14}, {"member": "In:Ga:Zn = 5:1:6, cooled at 10 K/ps", "note": "7 cells have it, and the standard error is about 0.05.", "r²SCAN": 1.12, "HSE06": 0.99, "DD-PBE0": 0.66, "HISS": 0.66, "HSE06, relaxed": 0.95}], "agreement": {"margin": 0.1, "all methods": {"on_each_member's_sign": {"agree": 2, "disagree": 0}, "on_each_pair's_order": {"agree": 1, "disagree": 0}}, "HSE06 against r²SCAN": {"on_each_member's_sign": {"agree": 2, "disagree": 0}, "on_each_pair's_order": {"agree": 1, "disagree": 0}, "mean_difference": -0.12, "mean_absolute_difference_as_percent_of_the_mean_size": 10.0, "mean_absolute_difference_in_changes_between_members_as_percent_of_their_mean_size": 11.8}, "DD-PBE0 against r²SCAN": {"on_each_member's_sign": {"agree": 2, "disagree": 0}, "on_each_pair's_order": {"agree": 1, "disagree": 0}, "mean_difference": -0.445, "mean_absolute_difference_as_percent_of_the_mean_size": 36.9, "mean_absolute_difference_in_changes_between_members_as_percent_of_their_mean_size": 17.6}, "HISS against r²SCAN": {"on_each_member's_sign": {"agree": 2, "disagree": 0}, "on_each_pair's_order": {"agree": 1, "disagree": 0}, "mean_difference": -0.46, "mean_absolute_difference_as_percent_of_the_mean_size": 38.2, "mean_absolute_difference_in_changes_between_members_as_percent_of_their_mean_size": 0.0}, "HSE06, relaxed against r²SCAN": {"on_each_member's_sign": {"agree": 2, "disagree": 0}, "on_each_pair's_order": {"agree": 1, "disagree": 0}, "mean_difference": -0.16, "mean_absolute_difference_as_percent_of_the_mean_size": 13.3, "mean_absolute_difference_in_changes_between_members_as_percent_of_their_mean_size": 11.8}}}, {"quantity": "the mean over cells of the level (+1/−1) between a cell's lowest forms, with the lower of H⁻ and a hydroxyl beside two trapped electrons, from the conduction edge, in eV", "methods_and_checks": ["Plane-wave PAW DFT, in periodic amorphous cells of about 72 metal atoms that a learned potential quenched and r²SCAN relaxed. r²SCAN found the structures, and the hybrids are single points there. DD-PBE0 has 1/ε∞ of exact exchange, and HISS is a double range-separated hybrid. \"HSE06, relaxed\" is no single point, but has each structure converged again in HSE06. The hybrids ran only at each cell's weightiest sites and saddles, of which there are mostly 10 to 25. The film wasn't annealed about the proton. At −1, H may be H⁻ on metal, or a hydroxyl beside two electrons that metals trap, which in In–Ga–Zn oxides is usually the lower. The methods share their cells, so they can agree on a difference that is only the cells' scatter, and the margin is only about one standard error of a difference. A formation energy has the Fermi level at the same method's conduction edge, with the atoms at rest, counts O from ½O₂ and H from ½H₂, and has Kumagai and Oba's correction for a charge's images, as the mean over the cell's converged structures at that charge. The level is the Fermi level at which the lowest forms that were found at the two charges tie, wherever they lie in the cell. It's counted from that edge, so one in the gap is negative. At −1, H was also searched throughout the cell as a hydroxyl beside two electrons that metals trap, mostly by drawing two metals together as the O between them made way. That search was at (¼, ¼, ¼), and passed over any form whose undoing left the glass itself lower. Each such form has its own correction for images. It had no hops, so how fast it arises is unknown. We found no measured thermodynamic level or formation energy of this defect in an amorphous film, so those and their trends with composition are unchecked. r²SCAN and HSE06 make H a shallow donor in crystalline ZnO, In₂O₃ and β-Ga₂O₃, as H or muonium is observed to be, while DD-PBE0 and HISS put its (+1/−1) level 0.3 eV under β-Ga₂O₃'s conduction edge. In dense amorphous InGaZnO₄ each method makes the lowest H⁺ stabler than the lowest H⁻ up to the conduction edge, in all eight cells, and in HSE06 no neutral atom was stable at any of 58 sites, as measured carriers and muons imply. A hydroxyl beside two trapped electrons, which was searched after that check, is stabler than the cell's lowest H⁺ at the edge in one of them in DD-PBE0 and HISS, and in none in r²SCAN or HSE06. With no bar set, H⁻'s filled level there (at the 50 or so sites where it stood out from the valence band) was on average 27% shallower in HSE06 than a measured state that grows with H but may be OH's, and 3 to 6% deeper in HISS and DD-PBE0. Five of hydrogen's harmonic wavenumbers in crystalline ZnO and In₂O₃ were 5.3% from measured ones in r²SCAN (root mean square, with the stretches' anharmonicity taken out), which just misses our bar of 5%. HSE06's gap of amorphous InGaZnO₄ is 21% under measured ones, and DD-PBE0's and HISS's are 8 to 9% over."], "members": [{"member": "In:Ga:Zn = 5:1:3, cooled at 10 K/ps", "note": "6 cells have it, and the standard error is about 0.04. In 4 of those cells it rests on a trap that is shallow in r²SCAN, and half or more of such forms ionised in a larger cell.", "r²SCAN": 1.08, "HSE06": 0.94, "DD-PBE0": 0.63, "HISS": 0.64, "HSE06, relaxed": 0.9}, {"member": "In:Ga:Zn = 5:1:6, cooled at 10 K/ps", "note": "7 cells have it, and the standard error is about 0.05. In 5 of those cells it rests on a trap that is shallow in r²SCAN, and half or more of such forms ionised in a larger cell.", "r²SCAN": 0.83, "HSE06": 0.68, "DD-PBE0": 0.36, "HISS": 0.42, "HSE06, relaxed": 0.64}], "agreement": {"margin": 0.06, "all methods": {"on_each_member's_sign": {"agree": 2, "disagree": 0}, "on_each_pair's_order": {"agree": 1, "disagree": 0}}, "HSE06 against r²SCAN": {"on_each_member's_sign": {"agree": 2, "disagree": 0}, "on_each_pair's_order": {"agree": 1, "disagree": 0}, "mean_difference": -0.145, "mean_absolute_difference_as_percent_of_the_mean_size": 15.2, "mean_absolute_difference_in_changes_between_members_as_percent_of_their_mean_size": 4.0}, "DD-PBE0 against r²SCAN": {"on_each_member's_sign": {"agree": 2, "disagree": 0}, "on_each_pair's_order": {"agree": 1, "disagree": 0}, "mean_difference": -0.46, "mean_absolute_difference_as_percent_of_the_mean_size": 48.2, "mean_absolute_difference_in_changes_between_members_as_percent_of_their_mean_size": 8.0}, "HISS against r²SCAN": {"on_each_member's_sign": {"agree": 2, "disagree": 0}, "on_each_pair's_order": {"agree": 1, "disagree": 0}, "mean_difference": -0.425, "mean_absolute_difference_as_percent_of_the_mean_size": 44.5, "mean_absolute_difference_in_changes_between_members_as_percent_of_their_mean_size": 12.0}, "HSE06, relaxed against r²SCAN": {"on_each_member's_sign": {"agree": 2, "disagree": 0}, "on_each_pair's_order": {"agree": 1, "disagree": 0}, "mean_difference": -0.185, "mean_absolute_difference_as_percent_of_the_mean_size": 19.4, "mean_absolute_difference_in_changes_between_members_as_percent_of_their_mean_size": 4.0}}}, {"quantity": "the mean over cells of a cell's lowest formation energy at charge +1, with the Fermi level at the conduction edge, in eV", "methods_and_checks": ["Plane-wave PAW DFT, in periodic amorphous cells of about 72 metal atoms that a learned potential quenched and r²SCAN relaxed. r²SCAN found the structures, and the hybrids are single points there. DD-PBE0 has 1/ε∞ of exact exchange, and HISS is a double range-separated hybrid. \"HSE06, relaxed\" is no single point, but has each structure converged again in HSE06. The hybrids ran only at each cell's weightiest sites and saddles, of which there are mostly 10 to 25. The film wasn't annealed about the proton. At −1, H may be H⁻ on metal, or a hydroxyl beside two electrons that metals trap, which in In–Ga–Zn oxides is usually the lower. The methods share their cells, so they can agree on a difference that is only the cells' scatter, and the margin is only about one standard error of a difference. A formation energy has the Fermi level at the same method's conduction edge, with the atoms at rest, counts O from ½O₂ and H from ½H₂, and has Kumagai and Oba's correction for a charge's images, as the mean over the cell's converged structures at that charge. The level is the Fermi level at which the lowest forms that were found at the two charges tie, wherever they lie in the cell. It's counted from that edge, so one in the gap is negative. We found no measured thermodynamic level or formation energy of this defect in an amorphous film, so those and their trends with composition are unchecked. r²SCAN and HSE06 make H a shallow donor in crystalline ZnO, In₂O₃ and β-Ga₂O₃, as H or muonium is observed to be, while DD-PBE0 and HISS put its (+1/−1) level 0.3 eV under β-Ga₂O₃'s conduction edge. In dense amorphous InGaZnO₄ each method makes the lowest H⁺ stabler than the lowest H⁻ up to the conduction edge, in all eight cells, and in HSE06 no neutral atom was stable at any of 58 sites, as measured carriers and muons imply. A hydroxyl beside two trapped electrons, which was searched after that check, is stabler than the cell's lowest H⁺ at the edge in one of them in DD-PBE0 and HISS, and in none in r²SCAN or HSE06. With no bar set, H⁻'s filled level there (at the 50 or so sites where it stood out from the valence band) was on average 27% shallower in HSE06 than a measured state that grows with H but may be OH's, and 3 to 6% deeper in HISS and DD-PBE0. Five of hydrogen's harmonic wavenumbers in crystalline ZnO and In₂O₃ were 5.3% from measured ones in r²SCAN (root mean square, with the stretches' anharmonicity taken out), which just misses our bar of 5%. HSE06's gap of amorphous InGaZnO₄ is 21% under measured ones, and DD-PBE0's and HISS's are 8 to 9% over."], "members": [{"member": "In:Ga:Zn = 5:1:3, cooled at 10 K/ps", "note": "6 cells have it, and the standard error is about 0.06.", "r²SCAN": -1.61, "HSE06": -1.49, "DD-PBE0": -1.17, "HISS": -1.19, "HSE06, relaxed": -1.45}, {"member": "In:Ga:Zn = 5:1:6, cooled at 10 K/ps", "note": "7 cells have it, and the standard error is about 0.06.", "r²SCAN": -1.35, "HSE06": -1.19, "DD-PBE0": -0.87, "HISS": -0.91, "HSE06, relaxed": -1.15}], "agreement": {"margin": 0.09, "all methods": {"on_each_member's_sign": {"agree": 2, "disagree": 0}, "on_each_pair's_order": {"agree": 1, "disagree": 0}}, "HSE06 against r²SCAN": {"on_each_member's_sign": {"agree": 2, "disagree": 0}, "on_each_pair's_order": {"agree": 1, "disagree": 0}, "mean_difference": 0.14, "mean_absolute_difference_as_percent_of_the_mean_size": 9.5, "mean_absolute_difference_in_changes_between_members_as_percent_of_their_mean_size": 15.4}, "DD-PBE0 against r²SCAN": {"on_each_member's_sign": {"agree": 2, "disagree": 0}, "on_each_pair's_order": {"agree": 1, "disagree": 0}, "mean_difference": 0.46, "mean_absolute_difference_as_percent_of_the_mean_size": 31.1, "mean_absolute_difference_in_changes_between_members_as_percent_of_their_mean_size": 15.4}, "HISS against r²SCAN": {"on_each_member's_sign": {"agree": 2, "disagree": 0}, "on_each_pair's_order": {"agree": 1, "disagree": 0}, "mean_difference": 0.43, "mean_absolute_difference_as_percent_of_the_mean_size": 29.1, "mean_absolute_difference_in_changes_between_members_as_percent_of_their_mean_size": 7.7}, "HSE06, relaxed against r²SCAN": {"on_each_member's_sign": {"agree": 2, "disagree": 0}, "on_each_pair's_order": {"agree": 1, "disagree": 0}, "mean_difference": 0.18, "mean_absolute_difference_as_percent_of_the_mean_size": 12.2, "mean_absolute_difference_in_changes_between_members_as_percent_of_their_mean_size": 15.4}}}, {"quantity": "the mean over cells of a cell's lowest formation energy at charge −1 as H⁻, with the Fermi level at the conduction edge, in eV", "methods_and_checks": ["Plane-wave PAW DFT, in periodic amorphous cells of about 72 metal atoms that a learned potential quenched and r²SCAN relaxed. r²SCAN found the structures, and the hybrids are single points there. DD-PBE0 has 1/ε∞ of exact exchange, and HISS is a double range-separated hybrid. \"HSE06, relaxed\" is no single point, but has each structure converged again in HSE06. The hybrids ran only at each cell's weightiest sites and saddles, of which there are mostly 10 to 25. The film wasn't annealed about the proton. At −1, H may be H⁻ on metal, or a hydroxyl beside two electrons that metals trap, which in In–Ga–Zn oxides is usually the lower. The methods share their cells, so they can agree on a difference that is only the cells' scatter, and the margin is only about one standard error of a difference. A formation energy has the Fermi level at the same method's conduction edge, with the atoms at rest, counts O from ½O₂ and H from ½H₂, and has Kumagai and Oba's correction for a charge's images, as the mean over the cell's converged structures at that charge. The level is the Fermi level at which the lowest forms that were found at the two charges tie, wherever they lie in the cell. It's counted from that edge, so one in the gap is negative. We found no measured thermodynamic level or formation energy of this defect in an amorphous film, so those and their trends with composition are unchecked. r²SCAN and HSE06 make H a shallow donor in crystalline ZnO, In₂O₃ and β-Ga₂O₃, as H or muonium is observed to be, while DD-PBE0 and HISS put its (+1/−1) level 0.3 eV under β-Ga₂O₃'s conduction edge. In dense amorphous InGaZnO₄ each method makes the lowest H⁺ stabler than the lowest H⁻ up to the conduction edge, in all eight cells, and in HSE06 no neutral atom was stable at any of 58 sites, as measured carriers and muons imply. A hydroxyl beside two trapped electrons, which was searched after that check, is stabler than the cell's lowest H⁺ at the edge in one of them in DD-PBE0 and HISS, and in none in r²SCAN or HSE06. With no bar set, H⁻'s filled level there (at the 50 or so sites where it stood out from the valence band) was on average 27% shallower in HSE06 than a measured state that grows with H but may be OH's, and 3 to 6% deeper in HISS and DD-PBE0. Five of hydrogen's harmonic wavenumbers in crystalline ZnO and In₂O₃ were 5.3% from measured ones in r²SCAN (root mean square, with the stretches' anharmonicity taken out), which just misses our bar of 5%. HSE06's gap of amorphous InGaZnO₄ is 21% under measured ones, and DD-PBE0's and HISS's are 8 to 9% over."], "members": [{"member": "In:Ga:Zn = 5:1:3, cooled at 10 K/ps", "note": "6 cells have it, and the standard error is about 0.14.", "r²SCAN": 0.97, "HSE06": 0.87, "DD-PBE0": 0.54, "HISS": 0.47, "HSE06, relaxed": 0.83}, {"member": "In:Ga:Zn = 5:1:6, cooled at 10 K/ps", "note": "7 cells have it, and the standard error is about 0.08.", "r²SCAN": 0.89, "HSE06": 0.79, "DD-PBE0": 0.46, "HISS": 0.42, "HSE06, relaxed": 0.75}], "agreement": {"margin": 0.19, "all methods": {"on_each_member's_sign": {"agree": 2, "disagree": 0}, "on_each_pair's_order": {"agree": 0, "disagree": 0, "too_close_to_tell": 1}}, "HSE06 against r²SCAN": {"on_each_member's_sign": {"agree": 2, "disagree": 0}, "on_each_pair's_order": {"agree": 0, "disagree": 0, "too_close_to_tell": 1}, "mean_difference": -0.1, "mean_absolute_difference_as_percent_of_the_mean_size": 10.8, "mean_absolute_difference_in_changes_between_members_as_percent_of_their_mean_size": null}, "DD-PBE0 against r²SCAN": {"on_each_member's_sign": {"agree": 2, "disagree": 0}, "on_each_pair's_order": {"agree": 0, "disagree": 0, "too_close_to_tell": 1}, "mean_difference": -0.43, "mean_absolute_difference_as_percent_of_the_mean_size": 46.2, "mean_absolute_difference_in_changes_between_members_as_percent_of_their_mean_size": null}, "HISS against r²SCAN": {"on_each_member's_sign": {"agree": 2, "disagree": 0}, "on_each_pair's_order": {"agree": 0, "disagree": 0, "too_close_to_tell": 1}, "mean_difference": -0.485, "mean_absolute_difference_as_percent_of_the_mean_size": 52.2, "mean_absolute_difference_in_changes_between_members_as_percent_of_their_mean_size": null}, "HSE06, relaxed against r²SCAN": {"on_each_member's_sign": {"agree": 2, "disagree": 0}, "on_each_pair's_order": {"agree": 0, "disagree": 0, "too_close_to_tell": 1}, "mean_difference": -0.14, "mean_absolute_difference_as_percent_of_the_mean_size": 15.1, "mean_absolute_difference_in_changes_between_members_as_percent_of_their_mean_size": null}}}, {"quantity": "the mean over cells of the long-range barrier at charge +1, in eV", "methods_and_checks": ["Plane-wave PAW DFT, in periodic amorphous cells of about 72 metal atoms that a learned potential quenched and r²SCAN relaxed. r²SCAN found the structures, and the hybrids are single points there. DD-PBE0 has 1/ε∞ of exact exchange, and HISS is a double range-separated hybrid. \"HSE06, relaxed\" is no single point, but has each structure converged again in HSE06. The hybrids ran only at each cell's weightiest sites and saddles, of which there are mostly 10 to 25. The film wasn't annealed about the proton. At −1, H may be H⁻ on metal, or a hydroxyl beside two electrons that metals trap, which in In–Ga–Zn oxides is usually the lower. The methods share their cells, so they can agree on a difference that is only the cells' scatter, and the margin is only about one standard error of a difference. D is the diffusivity of one defect of charge +1 on a cell's network of hops, and the barrier is that of the lowest way across it. D at the edge is for the Fermi level at the conduction edge, if the proton freely becomes the cell's lowest hydride or, where that was searched, its lowest hydroxyl beside two trapped electrons, which are assumed not to move. It counts H's own three modes in each. A hydride can in fact hop, which may raise it by several decades where the (+1/−1) level is in the gap, while a lower form at −1 would lower it. For H⁺ in crystalline In₂O₃, HSE06's diffusivity at 450 °C was 6 times the measured one, within our bar of 30 times, but its activation energy was 44% (0.21 eV) too high, which misses our bar of 25%. In amorphous InGaZnO₄, HSE06's diffusivity (a geometric mean of eight cells) was off from four measured ones by a factor of 12 (from the logarithms' root mean square), within the bar of 30, being about 12 times too low at 100 °C and 19 times too high at 400. Its activation energy was 54% (0.44 eV) over the slope through those four, which misses the bar of 25%, and the other methods' were 46 to 68% over. The search was widened after the first comparison, in which HSE06 had a factor of 14 and 61%. The four are from one study, by way of a later paper's figure, of films rich in H whose ratio we took to be 1:1:1, and don't lie on one line: deuterium's slope up to 200 °C is 0.89 eV, and H's from 300 °C is 1.29. In crystalline ZnO, where we set no bar as measured slopes disagree, HSE06's diffusivity at 300 °C was about 85 times two measured ones, which traps may lower. Models of films' anneals and transistors' drift that were built on like calculations have missed their tests against measurements."], "members": [{"member": "In:Ga:Zn = 5:1:3, cooled at 10 K/ps", "note": "6 cells have it, and the standard error is about 0.08.", "r²SCAN": 1.37, "HSE06": 1.41, "DD-PBE0": 1.42, "HISS": 1.51, "HSE06, relaxed": 1.41}, {"member": "In:Ga:Zn = 5:1:6, cooled at 10 K/ps", "note": "7 cells have it, and the standard error is about 0.04.", "r²SCAN": 1.1, "HSE06": 1.11, "DD-PBE0": 1.11, "HISS": 1.23, "HSE06, relaxed": 1.12}], "agreement": {"margin": 0.11, "all methods": {"on_each_member's_sign": {"agree": 2, "disagree": 0}, "on_each_pair's_order": {"agree": 1, "disagree": 0}}, "HSE06 against r²SCAN": {"on_each_member's_sign": {"agree": 2, "disagree": 0}, "on_each_pair's_order": {"agree": 1, "disagree": 0}, "mean_difference": 0.025, "mean_absolute_difference_as_percent_of_the_mean_size": 2.0, "mean_absolute_difference_in_changes_between_members_as_percent_of_their_mean_size": 11.1}, "DD-PBE0 against r²SCAN": {"on_each_member's_sign": {"agree": 2, "disagree": 0}, "on_each_pair's_order": {"agree": 1, "disagree": 0}, "mean_difference": 0.03, "mean_absolute_difference_as_percent_of_the_mean_size": 2.4, "mean_absolute_difference_in_changes_between_members_as_percent_of_their_mean_size": 14.8}, "HISS against r²SCAN": {"on_each_member's_sign": {"agree": 2, "disagree": 0}, "on_each_pair's_order": {"agree": 1, "disagree": 0}, "mean_difference": 0.135, "mean_absolute_difference_as_percent_of_the_mean_size": 10.9, "mean_absolute_difference_in_changes_between_members_as_percent_of_their_mean_size": 3.7}, "HSE06, relaxed against r²SCAN": {"on_each_member's_sign": {"agree": 2, "disagree": 0}, "on_each_pair's_order": {"agree": 1, "disagree": 0}, "mean_difference": 0.03, "mean_absolute_difference_as_percent_of_the_mean_size": 2.4, "mean_absolute_difference_in_changes_between_members_as_percent_of_their_mean_size": 7.4}}}, {"quantity": "the mean over cells of the formation energy at charge +1 at the top of the lowest way of hops across a cell, with the Fermi level at the conduction edge, in eV", "methods_and_checks": ["Plane-wave PAW DFT, in periodic amorphous cells of about 72 metal atoms that a learned potential quenched and r²SCAN relaxed. r²SCAN found the structures, and the hybrids are single points there. DD-PBE0 has 1/ε∞ of exact exchange, and HISS is a double range-separated hybrid. \"HSE06, relaxed\" is no single point, but has each structure converged again in HSE06. The hybrids ran only at each cell's weightiest sites and saddles, of which there are mostly 10 to 25. The film wasn't annealed about the proton. At −1, H may be H⁻ on metal, or a hydroxyl beside two electrons that metals trap, which in In–Ga–Zn oxides is usually the lower. The methods share their cells, so they can agree on a difference that is only the cells' scatter, and the margin is only about one standard error of a difference. A formation energy has the Fermi level at the same method's conduction edge, with the atoms at rest, counts O from ½O₂ and H from ½H₂, and has Kumagai and Oba's correction for a charge's images, as the mean over the cell's converged structures at that charge. The level is the Fermi level at which the lowest forms that were found at the two charges tie, wherever they lie in the cell. It's counted from that edge, so one in the gap is negative. For H⁺ in crystalline In₂O₃, HSE06's diffusivity at 450 °C was 6 times the measured one, within our bar of 30 times, but its activation energy was 44% (0.21 eV) too high, which misses our bar of 25%. In amorphous InGaZnO₄, HSE06's diffusivity (a geometric mean of eight cells) was off from four measured ones by a factor of 12 (from the logarithms' root mean square), within the bar of 30, being about 12 times too low at 100 °C and 19 times too high at 400. Its activation energy was 54% (0.44 eV) over the slope through those four, which misses the bar of 25%, and the other methods' were 46 to 68% over. The search was widened after the first comparison, in which HSE06 had a factor of 14 and 61%. The four are from one study, by way of a later paper's figure, of films rich in H whose ratio we took to be 1:1:1, and don't lie on one line: deuterium's slope up to 200 °C is 0.89 eV, and H's from 300 °C is 1.29. In crystalline ZnO, where we set no bar as measured slopes disagree, HSE06's diffusivity at 300 °C was about 85 times two measured ones, which traps may lower. Models of films' anneals and transistors' drift that were built on like calculations have missed their tests against measurements."], "members": [{"member": "In:Ga:Zn = 5:1:3, cooled at 10 K/ps", "note": "6 cells have it, and the standard error is about 0.03.", "r²SCAN": -0.24, "HSE06": -0.07, "DD-PBE0": 0.25, "HISS": 0.32, "HSE06, relaxed": -0.04}, {"member": "In:Ga:Zn = 5:1:6, cooled at 10 K/ps", "note": "7 cells have it, and the standard error is about 0.04.", "r²SCAN": -0.25, "HSE06": -0.08, "DD-PBE0": 0.24, "HISS": 0.32, "HSE06, relaxed": -0.04}], "agreement": {"margin": 0.05, "all methods": {"on_each_member's_sign": {"agree": 0, "disagree": 2}, "on_each_pair's_order": {"agree": 0, "disagree": 0, "too_close_to_tell": 1}}, "HSE06 against r²SCAN": {"on_each_member's_sign": {"agree": 2, "disagree": 0}, "on_each_pair's_order": {"agree": 0, "disagree": 0, "too_close_to_tell": 1}, "mean_difference": 0.17, "mean_absolute_difference_as_percent_of_the_mean_size": 69.4, "mean_absolute_difference_in_changes_between_members_as_percent_of_their_mean_size": null}, "DD-PBE0 against r²SCAN": {"on_each_member's_sign": {"agree": 0, "disagree": 2}, "on_each_pair's_order": {"agree": 0, "disagree": 0, "too_close_to_tell": 1}, "mean_difference": 0.49, "mean_absolute_difference_as_percent_of_the_mean_size": 200.0, "mean_absolute_difference_in_changes_between_members_as_percent_of_their_mean_size": null}, "HISS against r²SCAN": {"on_each_member's_sign": {"agree": 0, "disagree": 2}, "on_each_pair's_order": {"agree": 0, "disagree": 0, "too_close_to_tell": 1}, "mean_difference": 0.565, "mean_absolute_difference_as_percent_of_the_mean_size": 230.6, "mean_absolute_difference_in_changes_between_members_as_percent_of_their_mean_size": null}, "HSE06, relaxed against r²SCAN": {"on_each_member's_sign": {"agree": 0, "disagree": 0, "too_close_to_tell": 2}, "on_each_pair's_order": {"agree": 0, "disagree": 0, "too_close_to_tell": 1}, "mean_difference": 0.205, "mean_absolute_difference_as_percent_of_the_mean_size": 83.7, "mean_absolute_difference_in_changes_between_members_as_percent_of_their_mean_size": null}}}, {"quantity": "the mean over cells of log10 of D, in cm²/s, at 300 °C", "methods_and_checks": ["Plane-wave PAW DFT, in periodic amorphous cells of about 72 metal atoms that a learned potential quenched and r²SCAN relaxed. r²SCAN found the structures, and the hybrids are single points there. DD-PBE0 has 1/ε∞ of exact exchange, and HISS is a double range-separated hybrid. \"HSE06, relaxed\" is no single point, but has each structure converged again in HSE06. The hybrids ran only at each cell's weightiest sites and saddles, of which there are mostly 10 to 25. The film wasn't annealed about the proton. At −1, H may be H⁻ on metal, or a hydroxyl beside two electrons that metals trap, which in In–Ga–Zn oxides is usually the lower. The methods share their cells, so they can agree on a difference that is only the cells' scatter, and the margin is only about one standard error of a difference. D is the diffusivity of one defect of charge +1 on a cell's network of hops, and the barrier is that of the lowest way across it. D at the edge is for the Fermi level at the conduction edge, if the proton freely becomes the cell's lowest hydride or, where that was searched, its lowest hydroxyl beside two trapped electrons, which are assumed not to move. It counts H's own three modes in each. A hydride can in fact hop, which may raise it by several decades where the (+1/−1) level is in the gap, while a lower form at −1 would lower it. For H⁺ in crystalline In₂O₃, HSE06's diffusivity at 450 °C was 6 times the measured one, within our bar of 30 times, but its activation energy was 44% (0.21 eV) too high, which misses our bar of 25%. In amorphous InGaZnO₄, HSE06's diffusivity (a geometric mean of eight cells) was off from four measured ones by a factor of 12 (from the logarithms' root mean square), within the bar of 30, being about 12 times too low at 100 °C and 19 times too high at 400. Its activation energy was 54% (0.44 eV) over the slope through those four, which misses the bar of 25%, and the other methods' were 46 to 68% over. The search was widened after the first comparison, in which HSE06 had a factor of 14 and 61%. The four are from one study, by way of a later paper's figure, of films rich in H whose ratio we took to be 1:1:1, and don't lie on one line: deuterium's slope up to 200 °C is 0.89 eV, and H's from 300 °C is 1.29. In crystalline ZnO, where we set no bar as measured slopes disagree, HSE06's diffusivity at 300 °C was about 85 times two measured ones, which traps may lower. Models of films' anneals and transistors' drift that were built on like calculations have missed their tests against measurements."], "members": [{"member": "In:Ga:Zn = 5:1:3, cooled at 10 K/ps", "note": "6 cells have it, and the standard error is about 0.5.", "r²SCAN": -12.7, "HSE06": -12.9, "DD-PBE0": -12.9, "HISS": -13.4, "HSE06, relaxed": -12.8}, {"member": "In:Ga:Zn = 5:1:6, cooled at 10 K/ps", "note": "7 cells have it, and the standard error is about 0.3.", "r²SCAN": -10.6, "HSE06": -10.6, "DD-PBE0": -10.6, "HISS": -11.1, "HSE06, relaxed": -10.6}], "agreement": {"margin": 0.67, "all methods": {"on_each_member's_sign": {"agree": 2, "disagree": 0}, "on_each_pair's_order": {"agree": 1, "disagree": 0}}, "HSE06 against r²SCAN": {"on_each_member's_sign": {"agree": 2, "disagree": 0}, "on_each_pair's_order": {"agree": 1, "disagree": 0}, "mean_difference": -0.1, "mean_absolute_difference_as_percent_of_the_mean_size": 0.9, "mean_absolute_difference_in_changes_between_members_as_percent_of_their_mean_size": 9.5}, "DD-PBE0 against r²SCAN": {"on_each_member's_sign": {"agree": 2, "disagree": 0}, "on_each_pair's_order": {"agree": 1, "disagree": 0}, "mean_difference": -0.1, "mean_absolute_difference_as_percent_of_the_mean_size": 0.9, "mean_absolute_difference_in_changes_between_members_as_percent_of_their_mean_size": 9.5}, "HISS against r²SCAN": {"on_each_member's_sign": {"agree": 2, "disagree": 0}, "on_each_pair's_order": {"agree": 1, "disagree": 0}, "mean_difference": -0.6, "mean_absolute_difference_as_percent_of_the_mean_size": 5.2, "mean_absolute_difference_in_changes_between_members_as_percent_of_their_mean_size": 9.5}, "HSE06, relaxed against r²SCAN": {"on_each_member's_sign": {"agree": 2, "disagree": 0}, "on_each_pair's_order": {"agree": 1, "disagree": 0}, "mean_difference": -0.05, "mean_absolute_difference_as_percent_of_the_mean_size": 0.4, "mean_absolute_difference_in_changes_between_members_as_percent_of_their_mean_size": 4.8}}}, {"quantity": "the mean over cells of log10 of D at the edge, in cm²/s, at 300 °C", "methods_and_checks": ["Plane-wave PAW DFT, in periodic amorphous cells of about 72 metal atoms that a learned potential quenched and r²SCAN relaxed. r²SCAN found the structures, and the hybrids are single points there. DD-PBE0 has 1/ε∞ of exact exchange, and HISS is a double range-separated hybrid. \"HSE06, relaxed\" is no single point, but has each structure converged again in HSE06. The hybrids ran only at each cell's weightiest sites and saddles, of which there are mostly 10 to 25. The film wasn't annealed about the proton. At −1, H may be H⁻ on metal, or a hydroxyl beside two electrons that metals trap, which in In–Ga–Zn oxides is usually the lower. The methods share their cells, so they can agree on a difference that is only the cells' scatter, and the margin is only about one standard error of a difference. D is the diffusivity of one defect of charge +1 on a cell's network of hops, and the barrier is that of the lowest way across it. D at the edge is for the Fermi level at the conduction edge, if the proton freely becomes the cell's lowest hydride or, where that was searched, its lowest hydroxyl beside two trapped electrons, which are assumed not to move. It counts H's own three modes in each. A hydride can in fact hop, which may raise it by several decades where the (+1/−1) level is in the gap, while a lower form at −1 would lower it. For H⁺ in crystalline In₂O₃, HSE06's diffusivity at 450 °C was 6 times the measured one, within our bar of 30 times, but its activation energy was 44% (0.21 eV) too high, which misses our bar of 25%. In amorphous InGaZnO₄, HSE06's diffusivity (a geometric mean of eight cells) was off from four measured ones by a factor of 12 (from the logarithms' root mean square), within the bar of 30, being about 12 times too low at 100 °C and 19 times too high at 400. Its activation energy was 54% (0.44 eV) over the slope through those four, which misses the bar of 25%, and the other methods' were 46 to 68% over. The search was widened after the first comparison, in which HSE06 had a factor of 14 and 61%. The four are from one study, by way of a later paper's figure, of films rich in H whose ratio we took to be 1:1:1, and don't lie on one line: deuterium's slope up to 200 °C is 0.89 eV, and H's from 300 °C is 1.29. In crystalline ZnO, where we set no bar as measured slopes disagree, HSE06's diffusivity at 300 °C was about 85 times two measured ones, which traps may lower. Models of films' anneals and transistors' drift that were built on like calculations have missed their tests against measurements."], "members": [{"member": "In:Ga:Zn = 5:1:3, cooled at 10 K/ps", "note": "6 cells have it, and the standard error is about 0.5.", "r²SCAN": -12.7, "HSE06": -12.9, "DD-PBE0": -12.9, "HISS": -13.4, "HSE06, relaxed": -12.8}, {"member": "In:Ga:Zn = 5:1:6, cooled at 10 K/ps", "note": "7 cells have it, and the standard error is about 0.3.", "r²SCAN": -10.6, "HSE06": -10.6, "DD-PBE0": -10.6, "HISS": -11.1, "HSE06, relaxed": -10.6}], "agreement": {"margin": 0.67, "all methods": {"on_each_member's_sign": {"agree": 2, "disagree": 0}, "on_each_pair's_order": {"agree": 1, "disagree": 0}}, "HSE06 against r²SCAN": {"on_each_member's_sign": {"agree": 2, "disagree": 0}, "on_each_pair's_order": {"agree": 1, "disagree": 0}, "mean_difference": -0.1, "mean_absolute_difference_as_percent_of_the_mean_size": 0.9, "mean_absolute_difference_in_changes_between_members_as_percent_of_their_mean_size": 9.5}, "DD-PBE0 against r²SCAN": {"on_each_member's_sign": {"agree": 2, "disagree": 0}, "on_each_pair's_order": {"agree": 1, "disagree": 0}, "mean_difference": -0.1, "mean_absolute_difference_as_percent_of_the_mean_size": 0.9, "mean_absolute_difference_in_changes_between_members_as_percent_of_their_mean_size": 9.5}, "HISS against r²SCAN": {"on_each_member's_sign": {"agree": 2, "disagree": 0}, "on_each_pair's_order": {"agree": 1, "disagree": 0}, "mean_difference": -0.6, "mean_absolute_difference_as_percent_of_the_mean_size": 5.2, "mean_absolute_difference_in_changes_between_members_as_percent_of_their_mean_size": 9.5}, "HSE06, relaxed against r²SCAN": {"on_each_member's_sign": {"agree": 2, "disagree": 0}, "on_each_pair's_order": {"agree": 1, "disagree": 0}, "mean_difference": -0.05, "mean_absolute_difference_as_percent_of_the_mean_size": 0.4, "mean_absolute_difference_in_changes_between_members_as_percent_of_their_mean_size": 4.8}}}]}